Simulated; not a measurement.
{"formula": "MgCoF4", "space_group": "I4_1md", "property": "relaxed structure and formation energy", "method": {"name": "r²SCAN+U (U = 2.3 eV on Co)", "program": "dft", "known_error": "On oxides and halides with a U in our tests, it missed measured formation enthalpies by 0.03 eV per atom and volumes by 1% on average. Its competing phases and elements may have used any of our builds. Put on one zero, their energies agreed within 0.13 meV per atom in nine of ten, but about one magnetic run in fifty ended in another state."}, "notes": ["A learned potential took the relaxation's first steps, and DFT finished it. No distortion of lower symmetry was looked for, except any that an order of spins or orbitals brings, so the crystal may be unstable against one.", "The hull is built from a list of measured and predicted phases of these elements, in the same method. Most of those were relaxed by a learned potential and then loosely by DFT, which in a few left the potential's cell as it was.", "The energies of the metals with a U, and of O₂, F₂ and Cl₂, each have a shift that is fitted to measured formation enthalpies.", "In our tests on fluorides of Cr and Co, the method favoured the metal's higher valence by about 0.2 eV per metal atom, which bears on the energy above the hull.", "A label such as F1 counts that element's sites, in the structure's order.", "The formation energy is relative to hcp Mg, Co's fitted energy and F₂'s fitted energy.", "In our tests on five chlorides and bromides, the gap in r²SCAN with a U was up to 1.5 eV too narrow. We have tested no fluoride, whose gap may be several eV too narrow.", "r²SCAN+U can choose the wrong magnetic order, or give one to a crystal that really has none."], "caution": "Some of these results are doubtful; see the notes after them.", "structure": {"cell": {"a": 6.591, "c": 6.232}, "sites": [["Mg", "4a", 0, 0, 0], ["Co", "4a", 0, 0, 0.4971], ["F", "8b", 0, 0.1953, 0.7554], ["F", "8b", 0, 0.1979, 0.2411]], "relaxed_in": "r²SCAN+U (U = 2.3 eV on Co)", "before_relaxation": {"source": "a calculated one from the Alexandria database", "space_group": "I4_1md", "cell": {"a": 6.684, "c": 6.294}, "sites": [["Mg", "4a", 0, 0, 0], ["Co", "4a", 0, 0, 0.4968], ["F", "8b", 0, 0.1957, 0.7542], ["F", "8b", 0, 0.1976, 0.242]]}}, "values": {"formation_energy_eV_per_atom": -3.105, "energy_above_hull_meV_per_atom": 2, "band_gap_eV": 4.0, "gap_is_direct": false, "least_direct_gap_eV": 4.04, "density_g_per_cm3": 3.91, "volume_Å3_per_atom": 11.28, "magnetic_order": "antiferromagnetic", "kind_of_order_is_decided_in_this_method": true, "net_moment_μB_per_formula_unit": 0.0, "dimensions_of_bonding": 3, "is_polar": true, "nearest_neighbours_Å": {"Mg–F": 1.99, "Co–F": 2.01}, "neighbours": {"Mg": "6 F (4 at 1.99 and 2 at 2.00 Å) [MgF₆ octahedron, angles 80 to 99°]", "Co": "6 F (2 at 2.01 and 4 at 2.06 Å) [CoF₆ octahedron, angles 77 to 102°]", "F1": "1 Mg at 2.00 Å and 2 Co at 2.01 and 2.06 Å", "F2": "2 Mg at 1.99 Å and 1 Co at 2.06 Å"}, "shortest_distances_of_other_pairs_Å": {"Mg–Co": 3.1, "Mg–Mg": 3.65, "Co–Co": 3.65}, "lowest_mixture_of_other_formulas": [{"formula": "CoF2", "space_group": "P4_2/mnm", "share_of_atoms": 0.5, "formation_energy_eV_per_atom": -2.363, "structure_is_from": "the Materials Project"}, {"formula": "MgF2", "space_group": "P4_2/mnm", "share_of_atoms": 0.5, "formation_energy_eV_per_atom": -3.849, "structure_is_from": "the Materials Project"}], "energy_above_that_mixture_meV_per_atom": 2}, "notes_on_the_results": {"notes": ["Through its 6 F, Mg shares edges with 2 Co, and corners with 4 Mg (Mg–F–Mg 133°) and 4 Co. Through its 6 F, Co shares edges with 2 Mg, and corners with 4 Mg and 4 Co (Co–F–Co 127°).", "Learned potentials relaxed some other structures of this formula and put them higher, and DFT didn't calculate them. The nearest is in space group I222, and is estimated to lie about 80 meV per atom higher.", "The relaxed crystal is itself among the listed phases, one from Alexandria.", "Occupations of the d shells' natural orbitals, out of 1 for each spin, with U = 2.3 eV on Co: Co, majority 1.00 × 5 and minority 1.00 × 2, 0.09, 0.08, 0.03.", "The electrons with a U may settle in several states, and this is the lowest that a search found in this cell.", "The band gap is indirect, from the zone-boundary point k = (1, 0, 0) to the zone-boundary point k = (0.5, 0.5, 0). The least direct gap lies at the zone-boundary point k = (1, 0, 0). Here k is in the reciprocal axes of the conventional cell."]}, "run_times": {"relaxation_and_ground_state": ["The learned potential PET-OMat, first guess at the structure, which DFT may not use (12 atoms): 11 s on 4 vCPUs (AMD EPYC).", "r²SCAN+U single point, 14 runs: from 8 s (12 atoms, 4×4×4 k-mesh, light settings) to 50 s (12 atoms, 256 k-points, spin-polarised) on 4 vCPUs, summing to 4.5 min.", "r²SCAN+U search for the lowest filling of the orbitals, 2 runs (12 atoms, 3×3×3 k-mesh, spin-polarised, light settings): 11 to 44 s each on 4 vCPUs (AMD EPYC).", "r²SCAN+U relaxation (12 atoms, 4×4×4 k-mesh, spin-polarised, 6 steps): 27 s on 4 vCPUs (AMD EPYC).", "r²SCAN+U single point with band energies (12 atoms, 256 k-points, bands at 95 k-points, spin-polarised): 21 s on 16 vCPUs (AMD EPYC).", "r²SCAN+U single point with band energies (12 atoms, 256 k-points, bands at 12 k-points, spin-polarised): 41 s on 4 vCPUs (AMD EPYC).", "Together these used 32 vCPU-minutes."]}}